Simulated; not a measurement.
{"step": "Co(tmeda)Cl2* + Al(CH3)2Cl* → Co(tmeda)Cl* + Al(CH3)2Cl2*", "abbreviations": {"tmeda": "tetramethylethylenediamine, C6H16N2"}, "face": "CoAl(110)", "about": "Part of a network of reactions for the thermal atomic layer deposition of CoAl on itself. The slab was cut from the crystal at rev-vdW-DF2's lattice (a = 2.839 Å), and is 6.2 Å thick, with its lowest 50% of atoms held and Al and Co outermost. It's the face that NiAl and RhAl have lowest in rev-vdW-DF2, and its surface energy is 5% above that of CoAl's own lowest, (210), at the middle of the film's range of chemical potentials. In rev-vdW-DF2's tests of this slab with Cl, CO and an adatom, a finer k-mesh than the energies' moved an energy of adsorption by up to 0.02 eV (0.8%), a wider cell (where the site was the same) by 0.006 eV (0.3%), and more held layers by 0.04 eV (1.9%), where the percentages are of those energies' mean size. The clean slab has no moment in rev-vdW-DF2, but r²SCAN+rVV10 has a magnetic state that is 41 meV an atom lower, which isn't used.", "method": "Plane-wave PAW DFT in our DFT code. rev-vdW-DF2 made the structures and vibrations, from starts that learned potentials proposed, and r²SCAN+rVV10, optB88-vdW and RPBE are single points on those structures. optB88-vdW is close kin to rev-vdW-DF2, so their agreement shows little, and RPBE has no dispersion, so it binds large fragments too weakly. A star marks what is adsorbed. Each fragment is alone in its cell on a clean face, where a film that grows is crowded and rough. Energies are electronic, with no zero-point energy unless they say so. The slab is Al56Co56, with its lowest 56 atoms held, in a cell of 1.60 nm² by 25 Å, with a dipole correction. Its k-mesh is 2×2 shifted for structures and 2×2 shifted for energies, which are extrapolated from a Gaussian smearing of 0.2 eV. Each energy had a search for lower electronic states. rev-vdW-DF2's also tested for a magnet, and the other methods have spin only where it found one. Wavenumbers are with the slab held still, so by the reduced mass the stretch of a bond to one of its atoms is too low, by up to about half where that atom is much the lighter. Reactants and products are each at their lowest found, and apart, from runs that aren't among those timed here. For a metal complex that any cycle doses, a whole silane, H2, O2, O3 and N2O, that is only among the forms in which it lands from the gas. Atoms count as bonded within 1.22 times the sum of their covalent radii plus 0.1 Å, and hollows of different stacking aren't told apart.", "search": "The learned potential PET-MAD began 36 scans and 80 guesses with the bonds half made, and refined the lowest. Another learned potential climbed from 32 copies of the lowest tops. DFT tried 4 of the lowest paths, and a lower one may exist. Moves between sites and conformers are taken to be faster than the step. One calculator jumped between all these structures, which is the likely cause of any warning on its trajectory's energy.", "known_errors": ["Against 15 barriers of small molecules on Ru, Rh, Ir and NiAl, derived from measurements (three are those of functionals that match molecular beams, one of them RPBE), the mean absolute error was 0.41 eV (46% of the mean size) in rev-vdW-DF2, 0.50 (55%) in r²SCAN+rVV10, 0.35 (39%) in optB88-vdW and 0.16 (18%) in RPBE. On average rev-vdW-DF2 put the 7 from the gas 0.56 eV (77%) too low, the 5 splittings on the surface 0.29 eV (31%) too low and the 3 recombinations 0.28 eV (22%) too high. In rev-vdW-DF2, 29 differences between them of over 0.2 eV (0.87 on average) were 58% off, and 86% had the right sign. So rev-vdW-DF2 missed our pass mark (0.2 eV and 25%, with differences under 50% off and 85% right in sign). RPBE met it. Trends between faces are barely tested. No measured case had a halogen, a precursor or a large ligand, or was on Mo or a silicide.", "In all 26 whole reactions that were checked against tabulated enthalpies (of metal halides, carbonyls and RuO₄), all four methods put the way from the gaseous precursor to the film too far uphill, by a mean 1.6 to 1.9 eV a molecule (47% to 57% of the mean size). Their spread doesn't show this error, and how it's shared among the steps is unknown.", "A random 162 steps were searched again on PET-MAD alone, about three times as hard and from another seed. In rev-vdW-DF2 its top was over 0.1 eV lower (about 14% of a typical barrier) in 24, and that much higher in 11. Only 10 of the lower ones were converged saddles that lead to the products, and those were at most 0.5 eV lower.", "As a test of the program alone, VASP made r²SCAN+rVV10 single points on the same structures for 1099 steps of smaller fragments without spin. Its barriers differed from our DFT code's by a mean 0.004 eV (0.6% of their mean size), and by at most 0.03."], "outcome": "On the lowest proposed path DFT couldn't converge this step's saddle, so the barrier is only an estimate, which may be too high or too low. The top is no stationary point: DFT relaxed it with its reacting coordinates held where PET-MAD's path was highest, and with springs on any other bond within the adsorbate that was about to part. Its distances from the slab were held too, as a first relaxation slid away from that point or was otherwise unsound. ", "reaction_energy_eV": {"rev-vdW-DF2": -1.09, "optB88-vdW": -1.01, "RPBE": -0.83, "signs": "agree"}, "in_rev-vdW-DF2": {"apart": {"Co(tmeda)Cl2*": "Co to 1 Al and 1 Co; Cl to 2 Al and 1 Co; Cl to 1 Co", "Al(CH3)2Cl*": "Al to 2 Al and 2 Co; Cl to 1 Co", "Al(CH3)2Cl2*": "Al to 2 Al and 2 Co; Cl to 1 Al and 2 Co (×2)", "Co(tmeda)Cl*": "Co to 2 Al and 1 Co; Cl to 1 Co"}, "at_the_top": {"bonds_to_the_slab_Å": {"Co1–Al(s)": [2.35, 2.38], "Co1–Co(s)": [2.67], "Cl26–Al(s)": [2.64, 2.67], "Cl27–Co(s)": [2.35], "Cl27–Al(s)": [2.6], "Al28–Co(s)": [2.5, 2.69], "Al28–Al(s)": [2.92, 3.02], "Cl37–Co(s)": [2.28, 2.33], "Cl37–Al(s)": [2.43]}, "own_bonds_Å": {"Co1–N6": 2.12, "C2–N6": 1.48, "N6–C7": 1.48, "N6–C11": 1.49, "C11–C14": 1.51, "Co1–N17": 2.23, "C14–N17": 1.48, "N17–C18": 1.49, "N17–C22": 1.48, "Co1–Cl27": 2.52, "Cl26–Al28": 2.48, "Al28–C29": 2.04, "Al28–C33": 1.99, "Al28–Cl37": 2.73}, "bader_charge_e": -1.52, "bader_charges_e": {"Co1": -0.12, "C2": 0.28, "N6": -0.94, "C7": 0.28, "C11": 0.3, "C14": 0.31, "N17": -0.94, "C18": 0.28, "C22": 0.29, "Cl26": -0.8, "Cl27": -0.62, "Al28": 2.04, "C29": -0.65, "C33": -0.67, "Cl37": -0.69}, "work_function_eV": {"clean": 5.01, "with_it": 3.85}, "d_band_centre_of_the_bonded_atoms_when_clean_eV": -0.72, "moment_of_the_cell_μB": 2.98, "largest_move_of_a_slab_atom_Å": 0.17, "wavenumbers_cm-1": "62i 38 46 60 65 67 93 96 103 107 114 115 125 140 143 165 166 171 174 180 189 197 201 204 212 217 232 243 251 266 274 278 291 297 319 372 390 434 461 489 509 515 557 582 585 628 647 711 772 790 916 941 983 996 1002 1019 1049 1072 1081 1104 1129 1135 1158 1165 1187 1211 1219 1252 1263 1325 1362 1364 1377 1385 1395 1398 1400 1403 1405 1410 1416 1421 1427 1431 1433 1441 1443 1452 1467 2865 2870 2883 2883 2895 2909 2910 2916 2945 2966 2975 2978 2980 2983 2989 3010 3018 3022 3028 3042 3056 3106", "structure_Å": "Co1 0.00 0.00 1.81; C2 2.61 -0.24 3.30; H3 3.11 -0.28 2.32; H4 2.45 0.81 3.57; H5 3.24 -0.74 4.05; N6 1.30 -0.93 3.19; C7 1.56 -2.35 2.89; H8 0.62 -2.91 2.77; H9 2.11 -2.41 1.94; H10 2.17 -2.81 3.69; C11 0.58 -0.89 4.50; H12 0.73 0.10 4.94; H13 1.02 -1.63 5.19; C14 -0.88 -1.17 4.26; H15 -1.42 -1.29 5.21; H16 -1.02 -2.09 3.67; N17 -1.46 -0.04 3.49; C18 -1.49 1.15 4.39; H19 -0.56 1.73 4.33; H20 -1.67 0.82 5.43; H21 -2.31 1.80 4.10; C22 -2.84 -0.39 3.11; H23 -3.24 0.37 2.41; H24 -2.85 -1.36 2.61; H25 -3.50 -0.44 4.00; Cl26 -2.33 3.09 2.13; Cl27 0.88 2.35 2.04; Al28 -4.56 4.20 2.05; C29 -5.49 2.56 2.82; H30 -5.19 2.67 3.88; H31 -6.59 2.62 2.78; H32 -5.19 1.55 2.49; C33 -5.02 5.59 3.41; H34 -5.22 6.58 2.97; H35 -4.23 5.71 4.17; H36 -5.93 5.25 3.92; Cl37 -2.72 6.17 1.64; Al(s) -1.37 -0.83 0.04; Al(s) 1.09 0.88 -0.08; Co(s) 1.01 -1.54 -0.13; Al(s) -1.30 4.10 -0.09; Al(s) -3.64 2.47 -0.11; Co(s) 0.97 3.33 -0.09; Al(s) -6.00 5.82 -0.04; Co(s) -3.66 5.00 -0.15; Co(s) -5.91 3.36 -0.11; Al(s) -3.73 7.53 -0.10; Co(s) -1.37 6.53 -0.16"}}, "notes": ["Whatever has over nine atoms other than H is in a wider cell than the rest. Each energy is taken against its own cell's clean slab.", "Past the top further bonds part, to give Co(tmeda)* + Al(CH3)Cl* + CH3* + 2 Cl*, so the path doesn't end at the equation's products, and any backward rate follows only from detailed balance."], "doubts": ["Some of these results are doubtful; see the notes after them."], "notes_on_the_results": {"doubts": ["Co(tmeda)Cl2* has a moment, but r²SCAN+rVV10 would make the whole slab a magnet. So that method ran without spin, and its energy includes rev-vdW-DF2's change with spin, of -0.65 eV.", "Co(tmeda)Cl2* has a moment in RPBE that differs from rev-vdW-DF2's by over 2 μB, so that energy may include the slab's own magnetism.", "Al(CH3)2Cl2* is 0.56 eV higher in rev-vdW-DF2 in the lowest pose found with no bond past the usual limit.", "Al(CH3)2Cl2* has a pose 0.15 eV lower in rev-vdW-DF2 that counts as broken, though its Al–C distance is only 2.85 Å, so its energy depends on where a bond is taken to end.", "Co(tmeda)Cl* has a moment, but r²SCAN+rVV10 would make the whole slab a magnet. So that method ran without spin, and its energy includes rev-vdW-DF2's change with spin, of -0.22 eV.", "The top has a moment, but r²SCAN+rVV10 would make the whole slab a magnet. So that method ran without spin, and its energy includes rev-vdW-DF2's change with spin, of -0.27 eV.", "The top has a moment in RPBE that differs from rev-vdW-DF2's by over 2 μB, so that energy may include the slab's own magnetism."]}, "run_times": ["a search for a fragment's poses with the learned potential PET-MAD (139 atoms): 1,098 s on 16 vCPUs (AMD EPYC).", "a search for a step's saddles with the learned potential PET-MAD (149 atoms): 8,083 s on 16 vCPUs (Intel Xeon).", "rev-vdW-DF2 search for a saddle and its ends in our DFT code, with the learned potential PET-MAD choosing the steps (149 atoms): 39,075 s on 16 vCPUs (Intel Xeon).", "rev-vdW-DF2 relaxation of a slab in our DFT code (112 atoms): 90 s on 16 vCPUs (AMD EPYC).", "rev-vdW-DF2 single point on a slab in our DFT code, with a search for lower electronic states, 4 runs (112 to 149 atoms): 39 to 1,144 s each on 16 vCPUs (AMD EPYC, Intel Xeon).", "r²SCAN+rVV10 single point on a slab in our DFT code, with a search for lower electronic states, 2 runs (112 to 149 atoms): 229 to 587 s each on 16 vCPUs (AMD EPYC, Intel Xeon).", "optB88-vdW single point on a slab in our DFT code, with a search for lower electronic states, 2 runs (112 to 149 atoms): 59 to 760 s each on 16 vCPUs (AMD EPYC).", "RPBE single point on a slab in our DFT code, with a search for lower electronic states, 2 runs (112 to 149 atoms): 37 to 1,622 s each on 16 vCPUs (AMD EPYC, Intel Xeon).", "searches for saddles and their ends with a learned potential, and not DFT (149 atoms): 78 s on one shared H100.", "rev-vdW-DF2 relaxation of a held top in our DFT code, with the learned potential PET-MAD choosing the steps (149 atoms): 362 s on 16 vCPUs (AMD EPYC).", "rev-vdW-DF2 force constants of an adsorbate by finite differences in our DFT code, 7 runs (149 atoms): 1,438 to 5,063 s each on 16 vCPUs (AMD EPYC, Intel Xeon)."]}